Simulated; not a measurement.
{"formula": "ScZnSi", "space_group": "Pnma", "property": "relaxed structure and formation energy", "method": {"name": "r²SCAN", "program": "dft", "known_error": "On alloys and other crystals with few anions or none in our tests, it missed measured formation enthalpies by 0.05 eV per atom and volumes by 1.5% on average. Its competing phases and elements may have used one too. Put on one zero, their energies agreed within 0.13 meV per atom in nine of ten, but about one magnetic run in fifty ended in another state."}, "notes": ["A learned potential took the relaxation's first steps, and DFT finished it. No distortion of lower symmetry was looked for, except any that an order of spins or orbitals brings, so the crystal may be unstable against one.", "The hull is built from a list of measured and predicted phases of these elements, in the same method. Most of those were relaxed by a learned potential and then loosely by DFT, which in a few left the potential's cell as it was.", "In our tests the cohesive energies of 22 transition metals missed by 0.4 eV per atom on average, and a compound carries its elements' errors in proportion.", "The states at the Fermi level are averaged over about 0.1 eV.", "The formation energy is relative to hcp Sc (ferromagnetic in r²SCAN, unlike the real metal; the moments lower that metal by about 40 meV per Sc atom), hcp Zn and diamond Si."], "values": {"formation_energy_eV_per_atom": -0.587, "energy_above_hull_meV_per_atom": 12, "cohesive_energy_eV_per_atom": 3.98, "band_gap_eV": 0.0, "states_at_fermi_level_per_eV_per_atom": 0.56, "unenhanced_sommerfeld_coefficient_mJ_per_K2_per_mol_of_atoms": 1.31, "density_g_per_cm3": 4.65, "volume_Å3_per_atom": 16.49, "magnetic_order": "none", "dimensions_of_bonding": 3, "is_polar": false, "nearest_neighbours_Å": {"Zn–Si": 2.44, "Sc–Si": 2.8}, "neighbours": {"Sc": "5 Si (1 at 2.80, 2 at 2.81 and 2 at 2.90 Å), 6 Zn at 2.91 to 3.13 Å and 4 Sc (2 at 3.40 and 2 at 3.50 Å)", "Zn": "4 Si (2 at 2.44, 1 at 2.53 and 1 at 2.59 Å) and 6 Sc at 2.91 to 3.13 Å", "Si": "4 Zn (2 at 2.44, 1 at 2.53 and 1 at 2.59 Å) and 5 Sc (1 at 2.80, 2 at 2.81 and 2 at 2.90 Å)"}, "shortest_distances_of_other_pairs_Å": {"Zn–Zn": 3.2, "Si–Si": 3.89}, "lowest_mixture_of_other_formulas": [{"formula": "Sc3Zn4Si2", "space_group": "P-62m", "share_of_atoms": 0.75, "formation_energy_eV_per_atom": -0.606, "structure_is_by_analogy": true}, {"formula": "ScSi", "space_group": "Cmcm", "share_of_atoms": 0.167, "formation_energy_eV_per_atom": -0.87, "structure_is_from": "the Materials Project"}, {"formula": "Si", "share_of_atoms": 0.083}], "energy_above_that_mixture_meV_per_atom": 12}, "structure": {"cell": {"a": 6.545, "b": 3.971, "c": 7.614}, "sites": [["Sc", "4c", 0.0124, 0.25, 0.189], ["Zn", "4c", 0.1689, 0.25, 0.5781], ["Si", "4c", 0.2735, 0.25, 0.8978]], "relaxed_in": "r²SCAN", "before_relaxation": {"source": "a calculated one from the Alexandria database", "space_group": "Pnma", "cell": {"a": 6.543, "b": 3.99, "c": 7.701}, "sites": [["Sc", "4c", 0.0139, 0.25, 0.188], ["Zn", "4c", 0.1671, 0.25, 0.5769], ["Si", "4c", 0.2716, 0.25, 0.8956]]}}, "notes_on_the_results": {"notes": ["Another structure of this formula, one built by analogy with a form of YZnSi, in space group P-6m2, lies 33 meV per atom above the crystal.", "The relaxed crystal is itself among the listed phases, one from Alexandria.", "No lower state came from starting with parallel or opposed spins."]}, "run_times": {"relaxation_and_ground_state": ["The learned potential PET-MAD, first guess at the structure, which DFT may not use (12 atoms): 11 s on 4 vCPUs (Intel Xeon).", "r²SCAN single point, 10 runs (12 atoms): from 11 s (192 k-points, light settings) to 32 s (168 k-points, spin-polarised, light settings) on 4 vCPUs, summing to 3.4 min.", "r²SCAN single point, 3 runs (spin-polarised, light settings): from 9 s (12 atoms, 168 k-points) to 17 s (24 atoms, 96 k-points) on 16 vCPUs (AMD EPYC), summing to 42 s.", "r²SCAN relaxation (12 atoms, 200 k-points, 5 steps): 12 s on 16 vCPUs (AMD EPYC).", "r²SCAN single point with band energies (12 atoms, 224 k-points, bands at 204 k-points): 12 s on 16 vCPUs (AMD EPYC).", "Together these used 32 vCPU-minutes."]}}